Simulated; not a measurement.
{"material": "amorphous La₂O₃", "defect": "Sb in place of La", "method": "These results are calculated by density functional theory, in the hybrid HSE06 unless a key names another functional. The film is modelled by 6 periodic cells, with no surface, which were chosen from 9 for a low energy and a wide gap. First the learned potential PET-MAD-S 1.6 quenched them from the melt at about 400 K/ps, with springs to keep hot anions from pairing. r²SCAN then aged each by keeping whichever of over 100 local disturbances lowered it, and r²SCAN+rVV10 relaxed it to zero stress. Plain r²SCAN then relaxed its atoms once more. Each site is a random La atom of a cell. The film only relaxes about the defect, and isn't melted or annealed with it, so an impurity that was there during growth may be bonded otherwise. Our plane-wave PAW DFT code relaxed each charge at fixed volume and spin, first in r²SCAN (500 eV) from distorted starts and from the neighbouring charges' structures, and then in HSE06 (450 eV) from the best of those, at Γ. Spin–orbit coupling and zero-point motion are left out. Charged cells have Kumagai and Oba's correction, and vertical levels that of Gake et al., both in our own code, with the film's dielectric constants from perturbation theory in r²SCAN, at Γ in one to three of its cells.", "known_error": "In our tests, mostly on vacancies, H and main-group guests in oxides and nitrides, a site's thermodynamic level in HSE06 moved by 0.05 eV in VASP at the same structures (root mean square), by 0.2 in a cell four times as large, and by 0.2 with 60% more starts, which moved a mean of six sites by 0.1. Most hardly moved, and a few by 1 eV or more. Those starts moved HSE06's vertical levels by 0.4 eV, and formation energies in both HSE06 and r²SCAN by 0.2, apart from two sites in Si₃N₄. Where we compared them, HSE06's gaps of such cells lay from about 1.5 eV under measured ones (SiO₂ and AlN) to about 1 over (Nb₂O₅), so whether a level near an edge is in a real film's gap isn't settled.", "check_against_measurements": "In HSE06, eleven vertical levels in amorphous oxides were 0.9 eV from measured absorption, photoemission and detrapping energies (root mean square), which misses our bar of 0.6, though an absorption also has the attraction that these leave out. The error in a change was 1.2 eV, against 2.1 for predicting none. HSE06's thermodynamic levels in two silicate glasses failed against redox potentials in melts: under 80% of pairs were in order, and changes were worse than predicting none. A melt compensates each charge and these cells don't, and the errors follow the defect's charge, by about 1 eV for each unit.", "definitions": "A level is the Fermi level at which two relaxed charges are equal in energy, whatever barrier lies between them. A vertical level keeps the atoms of its first charge, and has no attraction between electron and hole. Each method's edges are its own highest filled and lowest empty levels of the same cell with nothing added. They can be tail states, and they and the film's own traps can lie on the miscoordinated atoms that a fast quench leaves. U is the level at which a charge gains an electron less that at which it loses one. It is given only at sites where every carrier is on or beside the defect, and the spin on the Sb changes in both steps with no bond between anions made or broken, so its mean needn't be the difference of the mean levels. A carrier counts as spread if under about half of it lies in a sphere of 15 atoms' volume. So small a cell can't hold a shallow, hydrogen-like state. A state with no unpaired electron is spin-restricted. Each method has its own state of each charge, which is the lowest that it found, except that one with a spread carrier has to be 0.7 eV lower to count, and one with a carrier trapped elsewhere 0.5 eV. Charges that weren't tried can be lower, as the film itself can trap further carriers. A bond is any contact within 0.45 Å of the covalent radii's sum that no third atom bridges at over 80°. Formation energies have the Fermi level at the method's own valence edge, and exchange atoms with rhombohedral Sb and double hcp La. They leave out what the glass itself gained, where undoing the defect shows a gain. If the Sb held all the change, its formal valence would be the charge plus 3. An atom's spin or share is that in its Voronoi cell.", "charges_tried": ["+2", "+1", "0", "−1"], "site": "5 of 6", "place_angstrom": [11.62, 10.38, 1.04], "bonds_of_the_La_that_was_there_in_r2scan": "O at 2.28, O at 2.42, O at 2.45, O at 2.52, O at 2.58, O at 2.59 Å", "the_host_cells_atoms_by_number_of_bonds_in_r2scan": {"La": {"5": 8, "6": 17, "7": 15, "8": 2}, "O": {"3": 3, "4": 47, "5": 12, "6": 1}}, "structure_before_relaxing_made_from_the_r2scan_host": {"lattice_angstrom": [[12.421, 0.421, 0.186], [0.425, 12.312, 0.241], [0.185, 0.238, 12.143]], "positions_angstrom": {"La1": [4.16, 7.69, 5.84], "La2": [9.65, 11.9, 9.86], "La3": [10.95, 7.91, 4.19], "La4": [7.41, 8.99, 4.88], "La5": [1.46, 9.87, 4.12], "La6": [0.98, 8.54, 7.6], "La7": [1.62, 6.64, 2.17], "La8": [3.49, 9.17, 10.96], "La9": [10.35, 8.55, 9.67], "La10": [2.48, 11.75, 0.96], "La11": [3.89, 10.97, 7.68], "La12": [0.43, 1.17, 6.45], "La13": [2.88, 1.97, 9.9], "La14": [11.09, 0.85, 3.43], "La15": [5.96, 11.67, 10.76], "La16": [8.38, 11.49, 2.75], "La17": [4.83, 6.02, 12.04], "La18": [8.47, 5.75, 6.68], "La19": [6.52, 2.39, 9.13], "La20": [6.88, 8.6, 8.55], "La21": [10.77, 6.17, 0.32], "La22": [4.8, 8.68, 2.32], "La23": [4.47, 5.54, 8.35], "La24": [11.04, 4.44, 4.1], "La25": [4.81, 12.5, 3.65], "La26": [1.34, 4.95, 6.2], "La27": [1.58, 5.58, 10.2], "La28": [1.01, 11.6, 9.94], "La29": [7.2, 2.44, 3.92], "La30": [7.65, 8.65, 12.23], "La31": [7.83, 6.08, 2.73], "La32": [10.48, 10.85, 6.29], "La33": [9.29, 2.31, 6.63], "La34": [1.57, 3.12, 1.08], "La35": [8.09, 5.39, 10.48], "La36": [11.13, 4.41, 8.86], "La37": [4.08, 2.4, 6.28], "La38": [5.24, 2.47, 0.69], "La39": [7.07, 12.0, 6.69], "La40": [11.02, 2.14, 12.18], "La41": [4.62, 4.96, 3.65], "O42": [3.0, 7.71, 3.79], "O43": [6.21, 4.19, 10.94], "O44": [0.93, 1.55, 11.61], "O45": [8.65, 6.51, 12.48], "O46": [6.22, 6.57, 7.38], "O47": [10.91, 5.13, 6.61], "O48": [0.17, 11.58, 5.33], "O49": [8.94, 6.93, 8.77], "O50": [10.26, 6.12, 2.58], "O51": [5.58, 9.43, 6.55], "O52": [8.47, 3.92, 8.38], "O53": [4.4, 3.28, 8.46], "O54": [2.92, 3.92, 11.28], "O55": [3.86, 4.99, 5.91], "O56": [12.84, 6.0, 4.26], "O57": [6.54, 7.21, 10.6], "O58": [2.16, 9.82, 9.03], "O59": [6.74, 2.1, 6.32], "O60": [6.37, 0.97, 2.03], "O61": [1.81, 2.81, 5.64], "O62": [5.86, 7.16, 4.21], "O63": [1.36, 10.24, 11.85], "O64": [5.23, 9.75, 0.22], "O65": [5.13, 9.86, 9.39], "O66": [8.86, 0.67, 4.42], "O67": [4.46, 12.48, 5.9], "O68": [12.52, 8.84, 2.68], "O69": [11.47, 10.37, 8.65], "O70": [3.43, 11.86, 10.85], "O71": [0.65, 5.27, 0.39], "O72": [5.96, 6.87, 1.39], "O73": [3.56, 6.82, 10.21], "O74": [2.58, 9.47, 6.21], "O75": [9.76, 10.01, 4.17], "O76": [1.96, 0.55, 8.1], "O77": [4.83, 2.62, 4.08], "O78": [1.05, 4.01, 8.54], "O79": [11.15, 2.11, 8.19], "O80": [6.52, 4.14, 2.39], "O81": [6.75, 11.35, 4.43], "O82": [8.04, 13.15, 10.68], "O83": [10.39, 4.28, 11.19], "O84": [0.61, 11.32, 2.32], "O85": [4.95, 1.61, 10.93], "O86": [12.11, 9.07, 5.85], "O87": [11.63, 2.87, 2.13], "O88": [8.2, 9.97, 10.22], "O89": [8.64, 4.17, 4.69], "O90": [7.45, 9.22, 2.36], "O91": [10.29, 12.47, 1.75], "O92": [10.29, 8.6, -0.15], "O93": [3.28, 4.7, 1.86], "O94": [2.38, 6.64, 7.57], "O95": [11.16, 2.42, 5.19], "O96": [3.21, 1.4, 1.52], "O97": [11.44, 12.35, 11.29], "O98": [5.79, 12.6, 8.54], "O99": [9.22, 12.53, 7.67], "O100": [3.27, 7.61, 0.82], "O101": [3.46, 10.71, 2.91], "O102": [8.82, 7.14, 4.86], "O103": [11.84, 6.82, 9.96], "O104": [8.43, 9.8, 6.94], "Sb105": [11.62, 10.38, 1.04]}}, "gap_in_hse06_ev": 4.7, "gap_in_r2scan_ev": 3.69, "levels": [{"charges": "+2/+1", "above_valence_edge_in_hse06_ev": 2.86, "below_conduction_edge_in_hse06_ev": 1.83, "above_valence_edge_in_r2scan_ev": 1.97}, {"charges": "+1/0", "above_valence_edge_in_hse06_ev": 0.88, "below_conduction_edge_in_hse06_ev": 3.82, "above_valence_edge_in_r2scan_ev": 0.21}, {"charges": "0/−1", "above_valence_edge_in_hse06_ev": 3.82, "below_conduction_edge_in_hse06_ev": 0.88, "above_valence_edge_in_r2scan_ev": 2.99}, {"charges": "+2/0", "above_valence_edge_in_hse06_ev": 1.87, "below_conduction_edge_in_hse06_ev": 2.83, "above_valence_edge_in_r2scan_ev": 1.09}], "vertical_levels": [{"from_charge": "+1", "to_charge": "+2", "above_valence_edge_in_hse06_ev": 0.86, "below_conduction_edge_in_hse06_ev": 3.84}, {"from_charge": "+1", "to_charge": "0", "above_valence_edge_in_hse06_ev": 3.36, "below_conduction_edge_in_hse06_ev": 1.33}, {"from_charge": "−1", "to_charge": "0", "above_valence_edge_in_hse06_ev": 2.64, "below_conduction_edge_in_hse06_ev": 2.06}], "u_by_charge_in_hse06_ev": {"+1": -1.98, "0": 2.94}, "states_in_hse06": [{"charge": "+2", "unpaired_electrons": 0, "lowest_of_the_charges_tried_at_fermi_levels": "below 1.87 eV", "formation_energy_in_r2scan_ev": 2.49, "correction_included_in_hse06_ev": 0.1, "bonds_of_the_added_Sb": "O at 1.94, O at 1.98, O at 2.01, O at 2.03, O at 2.09, O at 2.20 Å", "other_minima": [{"uncorrected_energy_over_this_in_hse06_ev": 0.17, "unpaired_electrons": 0}], "unpaired_electrons_tried_in_either_method": [0], "starts": {"HSE06": 2, "r²SCAN": 14}, "largest_force_ev_per_angstrom": 0.03, "relaxed_positions_of_atoms_that_moved_over_0.15_angstrom": {"La1": [3.97, 7.68, 5.71], "La2": [9.77, 11.66, 9.97], "La3": [10.8, 8.05, 3.93], "La4": [7.27, 9.01, 4.96], "La6": [0.9, 8.59, 7.48], "La9": [10.42, 8.32, 10.04], "La10": [2.62, 11.82, 0.88], "La12": [0.61, 1.07, 6.27], "La15": [5.93, 11.66, 10.61], "La18": [8.61, 5.75, 6.75], "La21": [10.8, 5.51, 0.45], "La23": [4.42, 5.58, 8.2], "La26": [1.2, 5.01, 6.18], "La28": [1.15, 11.71, 9.88], "La31": [7.68, 6.06, 2.99], "La32": [10.45, 10.67, 6.35], "La33": [9.48, 2.26, 6.74], "La35": [8.16, 5.46, 10.36], "La36": [11.31, 4.21, 8.94], "La37": [3.94, 2.27, 6.42], "La38": [5.39, 2.39, 0.69], "La39": [7.26, 12.04, 6.86], "La40": [11.23, 2.05, 12.24], "La41": [4.5, 4.77, 3.75], "O42": [2.85, 7.89, 3.67], "O43": [6.41, 4.14, 11.08], "O44": [1.06, 1.66, 11.6], "O45": [9.24, 7.03, 11.78], "O46": [6.36, 6.42, 7.46], "O47": [11.08, 5.01, 6.71], "O48": [0.08, 11.54, 5.15], "O50": [10.01, 6.05, 2.56], "O51": [5.41, 9.26, 6.52], "O52": [8.66, 3.91, 8.44], "O54": [3.07, 4.02, 11.39], "O56": [12.71, 6.11, 4.16], "O59": [7.02, 2.07, 6.5], "O62": [5.71, 7.09, 4.15], "O66": [8.89, 0.71, 4.23], "O67": [3.64, 12.54, 5.74], "O68": [12.26, 9.24, 2.32], "O69": [11.32, 10.07, 8.61], "O72": [6.14, 6.84, 1.3], "O74": [2.48, 9.51, 6.1], "O75": [9.52, 9.94, 4.31], "O77": [4.85, 2.49, 4.33], "O78": [1.23, 4.02, 8.72], "O79": [11.4, 2.0, 8.18], "O80": [6.44, 4.11, 2.55], "O81": [6.69, 11.48, 4.66], "O82": [7.99, 12.94, 10.34], "O83": [10.36, 3.94, 11.24], "O84": [0.54, 11.5, 1.92], "O86": [12.09, 9.04, 5.63], "O87": [11.57, 3.02, 2.08], "O90": [7.23, 9.31, 2.45], "O91": [10.42, 11.81, 1.73], "O92": [10.64, 9.53, -0.14], "O93": [3.1, 4.83, 2.03], "O94": [2.24, 6.72, 7.48], "O97": [11.64, 12.31, 11.44], "O98": [5.57, 12.67, 8.33], "O99": [9.48, 12.41, 7.69], "O103": [11.78, 6.49, 10.23], "O104": [8.26, 9.85, 6.97], "Sb105": [11.83, 10.63, 0.91]}}, {"charge": "+1", "unpaired_electrons": 1, "carriers": "on or beside the defect", "formation_energy_in_r2scan_ev": 4.46, "correction_included_in_hse06_ev": -0.02, "bonds_of_the_added_Sb": "O at 1.95, O at 1.96, O at 2.07, O at 2.15, O at 2.32 Å", "atoms_with_most_spin": [{"atom": "Sb105", "spin": 0.36}, {"atom": "O92", "spin": 0.19, "from_the_added_atom_angstrom": 2.0, "bonds": "Sb at 1.96, La at 2.40 Å"}, {"atom": "O84", "spin": 0.17, "from_the_added_atom_angstrom": 2.2, "bonds": "Sb at 2.15, La at 2.43, La at 2.49, La at 2.70 Å"}, {"atom": "O97", "spin": 0.1, "from_the_added_atom_angstrom": 2.3, "bonds": "Sb at 2.32, La at 2.42, La at 2.43, La at 2.46 Å"}], "unpaired_electrons_tried_in_either_method": [1], "starts": {"HSE06": 1, "r²SCAN": 23}, "largest_force_ev_per_angstrom": 0.022, "relaxed_positions_of_atoms_that_moved_over_0.15_angstrom": {"La2": [9.7, 11.77, 9.94], "La3": [10.85, 8.05, 4.01], "La9": [10.38, 8.35, 9.93], "La21": [10.8, 5.71, 0.38], "La31": [7.72, 6.07, 2.95], "La36": [11.18, 4.27, 8.92], "La40": [10.99, 2.07, 12.31], "La41": [4.55, 4.82, 3.69], "O42": [2.92, 7.83, 3.72], "O43": [6.33, 4.13, 11.06], "O45": [9.16, 7.05, 11.69], "O50": [10.05, 6.1, 2.54], "O66": [8.96, 0.64, 4.69], "O68": [12.52, 9.0, 2.45], "O69": [11.35, 10.21, 8.62], "O72": [6.12, 6.82, 1.31], "O82": [7.97, 12.99, 10.63], "O83": [10.27, 4.09, 11.26], "O84": [0.39, 11.37, 2.06], "O86": [12.08, 9.11, 5.68], "O87": [11.69, 3.06, 2.12], "O88": [8.31, 9.86, 10.26], "O90": [7.33, 9.31, 2.34], "O91": [9.89, 13.2, 1.99], "O92": [11.02, 8.93, -0.11], "O94": [2.23, 6.67, 7.53], "O97": [11.51, 12.17, 11.56], "O103": [11.74, 6.49, 10.1], "O104": [8.29, 9.9, 6.88], "Sb105": [11.92, 10.3, 0.96]}}, {"charge": "0", "unpaired_electrons": 0, "carriers": "on or beside the defect", "lowest_of_the_charges_tried_at_fermi_levels": "above 1.87 eV and below 3.82 eV", "formation_energy_in_r2scan_ev": 4.67, "bonds_of_the_added_Sb": "O at 1.94, O at 1.98, O at 1.99 Å", "unpaired_electrons_tried_in_either_method": [0, 2], "starts": {"HSE06": 1, "r²SCAN": 34}, "largest_force_ev_per_angstrom": 0.015, "relaxed_positions_of_atoms_that_moved_over_0.15_angstrom": {"La1": [4.22, 7.56, 5.68], "La2": [9.42, 11.64, 10.14], "La4": [7.45, 9.2, 4.85], "La5": [1.75, 10.1, 4.2], "La8": [3.42, 9.29, 10.85], "La9": [10.4, 8.04, 9.58], "La10": [2.24, 11.96, 0.88], "La11": [3.88, 10.94, 7.31], "La12": [0.69, 0.94, 6.11], "La13": [2.71, 2.07, 9.79], "La14": [10.42, 0.11, 3.83], "La15": [5.79, 11.73, 10.9], "La16": [7.97, 11.4, 2.08], "La17": [4.88, 6.16, 11.92], "La18": [8.29, 5.61, 6.67], "La19": [6.55, 2.61, 9.18], "La21": [10.86, 5.51, 0.51], "La23": [4.31, 5.52, 8.25], "La24": [11.05, 4.25, 4.09], "La25": [4.65, 12.46, 3.72], "La26": [1.16, 4.84, 6.24], "La28": [0.61, 11.63, 9.83], "La29": [7.4, 2.37, 3.59], "La30": [7.62, 8.75, 12.04], "La31": [7.79, 6.42, 2.78], "La32": [10.51, 10.51, 6.82], "La33": [9.44, 2.28, 6.68], "La36": [11.4, 3.87, 9.08], "La38": [5.05, 2.55, 0.65], "La39": [7.41, 12.24, 7.0], "La40": [10.9, 2.04, 12.6], "La41": [4.69, 4.79, 3.66], "O42": [3.06, 7.92, 3.67], "O43": [6.36, 4.24, 11.12], "O44": [0.86, 1.75, 11.72], "O45": [9.38, 7.11, 11.65], "O46": [6.16, 6.43, 7.34], "O47": [11.3, 4.39, 6.8], "O48": [-0.04, 11.1, 5.53], "O49": [8.83, 6.88, 8.5], "O51": [5.53, 9.23, 6.45], "O52": [8.69, 3.9, 8.54], "O56": [12.68, 6.09, 4.35], "O58": [2.11, 10.05, 8.93], "O59": [6.83, 2.28, 6.91], "O60": [6.13, 0.97, 1.91], "O63": [1.18, 10.14, 11.97], "O64": [5.16, 9.62, 0.07], "O65": [5.18, 10.14, 9.24], "O66": [8.45, 0.72, 5.01], "O67": [2.73, 11.94, 5.15], "O68": [12.58, 9.04, 2.65], "O69": [11.52, 10.21, 9.11], "O70": [3.23, 11.94, 10.94], "O71": [0.7, 5.45, 0.39], "O72": [6.1, 6.95, 1.2], "O73": [3.56, 7.0, 10.08], "O74": [2.58, 9.21, 6.19], "O75": [9.88, 10.15, 4.42], "O76": [2.67, 0.84, 7.71], "O77": [5.03, 2.58, 4.11], "O78": [1.28, 3.84, 8.8], "O79": [12.0, 1.64, 8.47], "O80": [6.65, 4.29, 2.5], "O81": [6.2, 10.71, 3.49], "O82": [7.34, 12.63, 9.38], "O83": [10.18, 3.92, 11.38], "O84": [0.02, 11.45, 2.01], "O86": [11.6, 8.42, 6.53], "O87": [11.65, 3.53, 1.9], "O88": [8.62, 9.46, 9.95], "O89": [8.8, 3.94, 4.9], "O90": [7.9, 8.84, 2.25], "O91": [9.55, 13.37, 2.35], "O92": [7.76, 11.07, -0.11], "O94": [2.14, 6.48, 7.69], "O95": [11.16, 2.01, 4.96], "O97": [11.2, 12.49, 11.42], "O98": [5.32, 12.45, 6.1], "O99": [9.74, 12.49, 7.93], "O101": [3.32, 10.75, 2.58], "O103": [11.74, 6.21, 10.12], "O104": [8.24, 9.95, 6.96], "Sb105": [11.89, 10.24, 1.21]}}, {"charge": "−1", "unpaired_electrons": 1, "carriers": "on or beside the defect", "lowest_of_the_charges_tried_at_fermi_levels": "above 3.82 eV", "formation_energy_in_r2scan_ev": 7.66, "correction_included_in_hse06_ev": 0.11, "bonds_of_the_added_Sb": "O at 2.00, O at 2.03, O at 2.19 Å", "atoms_with_most_spin": [{"atom": "Sb105", "spin": 0.45}], "other_minima": [{"uncorrected_energy_over_this_in_hse06_ev": 0.05, "unpaired_electrons": 1}], "unpaired_electrons_tried_in_either_method": [1], "starts": {"HSE06": 2, "r²SCAN": 31}, "largest_force_ev_per_angstrom": 0.021, "relaxed_positions_of_atoms_that_moved_over_0.15_angstrom": {"La1": [4.18, 7.56, 5.67], "La2": [9.4, 11.65, 10.14], "La4": [7.44, 9.19, 4.87], "La5": [1.73, 10.12, 4.15], "La8": [3.38, 9.31, 10.86], "La9": [10.42, 8.07, 9.64], "La10": [2.22, 11.96, 0.91], "La11": [3.87, 10.94, 7.3], "La12": [0.7, 0.93, 6.09], "La13": [2.73, 2.07, 9.8], "La14": [10.48, 0.05, 3.78], "La15": [5.77, 11.73, 10.91], "La16": [8.02, 11.38, 2.09], "La17": [4.86, 6.16, 11.91], "La18": [8.33, 5.59, 6.7], "La19": [6.56, 2.61, 9.17], "La21": [10.87, 5.55, 0.52], "La23": [4.32, 5.53, 8.25], "La24": [11.07, 4.24, 4.09], "La25": [4.67, 12.46, 3.71], "La26": [1.16, 4.84, 6.25], "La28": [0.58, 11.66, 9.84], "La29": [7.43, 2.35, 3.61], "La30": [7.6, 8.75, 12.05], "La31": [7.79, 6.42, 2.79], "La32": [10.49, 10.51, 6.83], "La33": [9.48, 2.25, 6.67], "La36": [11.39, 3.87, 9.09], "La38": [5.08, 2.54, 0.66], "La39": [7.41, 12.24, 6.99], "La40": [10.89, 2.07, 12.6], "La41": [4.7, 4.79, 3.66], "O42": [3.06, 7.92, 3.66], "O43": [6.36, 4.24, 11.13], "O44": [0.86, 1.76, 11.69], "O45": [9.34, 7.08, 11.68], "O46": [6.19, 6.39, 7.37], "O47": [11.28, 4.41, 6.8], "O48": [-0.04, 11.08, 5.56], "O49": [8.85, 6.88, 8.54], "O50": [10.16, 6.07, 2.71], "O51": [5.51, 9.2, 6.46], "O52": [8.72, 3.88, 8.55], "O54": [3.03, 4.04, 11.27], "O56": [12.68, 6.07, 4.36], "O58": [2.09, 10.08, 8.92], "O59": [6.83, 2.27, 6.91], "O60": [6.17, 0.97, 1.92], "O63": [1.16, 10.31, 11.97], "O64": [5.15, 9.6, 0.06], "O65": [5.16, 10.14, 9.24], "O66": [8.47, 0.7, 5.01], "O67": [2.74, 11.96, 5.14], "O68": [12.57, 9.03, 2.79], "O69": [11.5, 10.24, 9.12], "O70": [3.26, 11.96, 10.94], "O71": [0.73, 5.4, 0.39], "O72": [6.08, 6.94, 1.21], "O73": [3.55, 7.02, 10.08], "O74": [2.56, 9.22, 6.18], "O75": [9.86, 10.12, 4.46], "O76": [2.67, 0.85, 7.71], "O77": [5.04, 2.58, 4.11], "O78": [1.28, 3.86, 8.78], "O79": [11.98, 1.66, 8.42], "O80": [6.67, 4.29, 2.52], "O81": [6.23, 10.71, 3.51], "O82": [7.32, 12.63, 9.37], "O83": [10.17, 3.96, 11.41], "O84": [0.2, 11.38, 2.16], "O86": [11.57, 8.4, 6.56], "O87": [11.67, 3.55, 1.9], "O88": [8.61, 9.45, 9.97], "O89": [8.82, 3.92, 4.91], "O90": [7.89, 8.83, 2.25], "O91": [9.58, 13.42, 2.37], "O92": [7.75, 11.06, -0.09], "O94": [2.16, 6.51, 7.66], "O95": [11.18, 1.99, 4.94], "O97": [11.14, 12.62, 11.32], "O98": [5.33, 12.45, 6.1], "O99": [9.72, 12.48, 7.94], "O101": [3.37, 10.75, 2.57], "O102": [8.76, 7.18, 5.01], "O103": [11.73, 6.19, 10.12], "O104": [8.21, 9.95, 6.99], "Sb105": [11.86, 10.09, 1.22]}}]}